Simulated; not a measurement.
{"formula": "CuInSe2", "space_group": "I-42d", "property": "point defect", "of": {"defect": "interstitial Se"}, "method": {"name": "r²SCAN supercell at one k-point, searched from several starting structures in PBEsol, corrected for its size, and set against HSE06's band edges", "program": "VASP 6.6.1, with our DFT code for the band edges and the permittivity, and pydefect 0.10.1 for the correction", "known_error": "This sort of defect wasn't checked systematically, but donors' levels deeper than 0.1 eV were 0.4 eV from measured ones on average, and anion vacancies' 0.6 eV; formation energies were 0.5 eV off for Schottky and Frenkel pairs, nearly all in halides, and a like calculation of neutral oxygen vacancies was 0.8 eV off; those tests had no host whose gap r²SCAN closes."}, "notes": ["Charges from +2 to −2 were calculated, in a supercell of 48 atoms whose images lie 10.9 Å apart. There, at one mean-value k-point, away from Γ, VASP relaxed 24 defect structures with PBEsol, and then, with r²SCAN, the best at each charge that the defect held. A relaxation stops, often at its first step in the second functional, once it is predicted to gain under 4 meV more in the first or 8 meV in the second, and that gain is counted. One that runs out of steps may have up to 50 meV left. The size correction (after Kumagai and Oba) uses a static permittivity of 14.3 to 14.7 by axis, from our DFT code's perturbation theory with r²SCAN. That functional gives this crystal next to no gap, so the permittivity is a rough one, from a coarse k-mesh that avoids the points of high symmetry.", "Each charge's spin was chosen in PBEsol, at a k-point that splits degenerate levels, so a higher one may be the true one. Only its likeliest places were calculated, so a lower one may have been missed. Only the nearest neighbours are listed, so longer bonds may be left out.", "The remaining notes are on the crystal's structure and ground state.", "r²SCAN puts Cu's and Ag's filled d levels too high, so such a compound's gap is typically 0.6 to 1.1 eV too narrow, and can close."], "caution": "Some of these results are doubtful; see the notes after them.", "structure": {"cell": {"a": 5.803, "c": 11.67}, "sites": [["Cu", "4a", 0, 0, 0], ["In", "4b", 0, 0, 0.5], ["Se", "8d", 0.2205, 0.25, 0.125]], "relaxed_in": "r²SCAN", "starting_structure": "a measured one from the Crystallography Open Database"}, "values": {"host_band_gap_eV": 0.76, "stable_charges": null, "transition_levels": [{"charges": "+2/0", "above_valence_band_eV": null, "below_conduction_band_eV": null}], "formation_energy_with_fermi_level_at_valence_band_top_eV": {"+2": null, "0": 1.88, "-1": 3.51}, "formation_energy_with_fermi_level_in_mid_gap_eV": 1.88, "growth_for_these_energies": {"favours_the_defect": "most", "chemical_potentials_from_elements_at_0_K_eV": {"Se": 0.0}, "in_equilibrium_with": ["elemental Se"]}, "opposite_growth": {"chemical_potentials_from_elements_at_0_K_eV": {"Se": -0.87}, "in_equilibrium_with": ["elemental Cu", "solid InSe from the Materials Project"], "adds_to_formation_energy_eV": 0.87}}, "ground_state": {"method": "r²SCAN", "program": "our DFT code", "energy_above_hull_meV_per_atom": 0, "magnetic_order": "none"}, "notes_on_the_results": {"notes": ["Aligned by the mean electrostatic potential, HSE06's valence-band top lies 0.56 eV below r²SCAN's, and its conduction-band bottom 0.15 eV above r²SCAN's, whose gap is 0.04 eV with the supercell's settings. Since its bands meet or nearly do, r²SCAN's edges needn't be the same states as HSE06's, so whatever rests on them is rough. Unless it is said below, a deep level stays put while those edges move, so its depth changes by that edge's shift.", "With r²SCAN, VASP also ran the states that are stable or nearly so in a larger supercell, of 128 atoms whose images lie 16.4 Å apart, but at a charge of +2, a carrier that was held in the first cell didn't stay localised there. So they all keep the first cell's energies, of which that state's is less sure than usual.", "At a charge of 0, it has 1 Cu at 2.35 Å, 1 Se at 2.46 Å and 2 In at 2.69 to 2.88 Å, and one Se atom has moved 1.3 Å away from it. At a charge of +2, it has 1 Se at 2.31 Å and 2 Cu at 2.38 to 2.42 Å, and one Se atom has moved 0.8 Å away from it.", "The following capture's numbers are only for information, and aren't settled, since the energy of one of its two charges isn't. At a charge of +1 the defect can capture a hole from the valence-band top, which frees 0.60 eV. The atoms then rearrange, by 27.2 amu^½ Å in mass-weighted distance, and give 0.05 eV to phonons, so the emission peaks at 0.55 eV. An atom moves by 1.5 Å or more, so that distance is too long if a like site lies nearer. By the forces that set off that motion, the phonons' mean energy is 5 meV, and so the Huang–Rhys factor is 9.5. That makes the band 0.04 eV wide at half its height in the cold, and 0.12 eV at 300 K. The two states' parabolas cross 1.5 eV up, which is the classical barrier to capture without light. Any error in HSE06's gap passes into these energies. This capture is at the level (+2/+1), 0.60 eV above the valence-band top and 0.16 eV below the conduction-band bottom. That isn't among the levels above, since the state at a charge of +1 seems to miss being stable by 0.43 eV (which isn't settled) where it comes nearest. In that state, with one unpaired electron and 54% of the atoms' spin on three Cu and two Se, it has 1 Cu at 2.34 Å, 1 Se at 2.41 Å and 1 In at 2.71 Å, and one Se atom has moved 1.3 Å away from it.", "This method gives each carrier all of its band edge's move from r²SCAN to HSE06, or none of it, though a carrier may really take a part. Carriers that several atoms near the defect share are given none, which may leave the calculated state too low at a charge of +2 and −1. Carriers in a wide orbital are given all of it, which raises the calculated state by 0.6 eV at a charge of +1, and may be too much. So the energy at a charge of +2 or +1 turns on that, and isn't settled. That leaves the list of stable charges and the level (+2/0) unsettled.", "These numbers aren't settled, and are only for information. The charges that came out stable are +2 and 0. With the Fermi level at the valence-band top, the formation energy came out at 1.54 eV at a charge of +2 and 2.14 eV at +1. Counted from the valence-band top, the runs put the level (+2/0) at 0.17 eV.", "With the Fermi level at the valence-band top, the formation energy is 4.65 eV at a charge of −2. By these runs that charge is never stable, and in a larger cell the defect may not keep it."]}, "run_times": {"this_property": ["Our DFT code, r²SCAN single point (8 atoms, 75 k-points): 8 s on 4 vCPUs (AMD EPYC).", "Our DFT code, HSE06 single point with band energies, 2 runs (8 atoms, 75 k-points): 48 s (bands at 1 k-point) and 62 s (bands at 3 k-points) on 16 vCPUs (AMD EPYC).", "Our DFT code, HSE06 single point (8 atoms, 75 k-points): 34 s on 16 vCPUs (AMD EPYC).", "Our DFT code, r²SCAN single point with band energies (8 atoms, 5×5×5 k-mesh, bands at 4 k-points): 9 s on 4 vCPUs (AMD EPYC).", "Our DFT code, r²SCAN DFPT permittivity and Born charges with their ground state (8 atoms, 75 k-points): 13 min on 4 vCPUs (AMD EPYC).", "Our DFT code, r²SCAN DFPT Γ-point phonons with their ground state (8 atoms, 75 k-points): 11 min on 16 vCPUs (AMD EPYC).", "pydefect, finite-size charge corrections, 24 runs: 2 to 3 s each on 4 vCPUs, summing to 54 s.", "Its runs, timed or not, include those on the perfect crystal, and any on an element, but not those behind its hull of competing phases."]}}